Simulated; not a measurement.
{"series": "Al0.83Sc0.17N with n Lu on cation sites, in a cell of 48 formula units, stress-free", "what_changes": "the number n", "about": "These values are gathered from the members' own records, and the series may have further members that aren't given here. A pair of members is compared in the methods that have both. The methods disagree on it if two put it in opposite orders, each by more than any stated margin, and it's otherwise too close to tell if one is within that margin. Signs are counted likewise. A percentage is null where the mean size is within the margin. Agreement between methods doesn't show that they're right.", "quantities": [{"quantity": "the rock salt phase's energy over the wurtzite phase's, in meV per formula unit", "methods_and_checks": ["DFT, from structures that the learned potential PET-MAD proposed. Each semilocal functional has its own relaxations, and any other method is a single point on those of r²SCAN+rVV10. Rock salt's cations are always quasi-random. The nearest checks against measurements follow, for r²SCAN+rVV10. The dopant's share past which rock salt is lower than wurtzite, against where it first appears in films: 33% off on 4 values (mark 25%). This missed our marks. It's 49% against 35 to 40% in AlScN, 37% against 58% in ZnMgO, and 19% against 30% in AlCrN."], "members": [{"member": "n = 0 (Al40Sc8N48)", "r²SCAN+rVV10": 206.4, "r²SCAN": 250.1, "PBEsol": 118.4, "LDA": 99.6, "HSE06": 204.3}, {"member": "n = 1 (Al39Sc8LuN48)", "r²SCAN+rVV10": 212.6, "r²SCAN": 256.7, "PBEsol": 125.4, "LDA": 107.4, "HSE06": 212.8}, {"member": "n = 2 (Al38Sc8Lu2N48)", "r²SCAN+rVV10": 224.1, "r²SCAN": 268.6, "PBEsol": 136.2, "LDA": 118.7, "HSE06": 226.7}, {"member": "n = 4 (Al36Sc8Lu4N48)", "r²SCAN+rVV10": 204.8, "r²SCAN": 250.0, "PBEsol": 121.0, "LDA": 103.5, "HSE06": 211.7}, {"member": "n = 6 (Al34Sc8Lu6N48)", "r²SCAN+rVV10": 194.5, "r²SCAN": 240.0, "PBEsol": 114.4, "LDA": 96.6, "HSE06": 206.9}, {"member": "n = 8 (Al32Sc8Lu8N48)", "r²SCAN+rVV10": 167.5, "r²SCAN": 214.0, "PBEsol": 91.3, "LDA": 72.7, "HSE06": 184.5}], "agreement": {"margin": 2.0, "all methods": {"on_each_member's_sign": {"agree": 6, "disagree": 0}, "on_each_pair's_order": {"agree": 12, "disagree": 1, "too_close_to_tell": 2}}, "r²SCAN against r²SCAN+rVV10": {"on_each_member's_sign": {"agree": 6, "disagree": 0}, "on_each_pair's_order": {"agree": 14, "disagree": 0, "too_close_to_tell": 1}, "mean_difference": 44.9, "mean_absolute_difference_as_percent_of_the_mean_size": 22.3, "mean_absolute_difference_in_changes_between_members_as_percent_of_their_mean_size": 5.6}, "PBEsol against r²SCAN+rVV10": {"on_each_member's_sign": {"agree": 6, "disagree": 0}, "on_each_pair's_order": {"agree": 14, "disagree": 0, "too_close_to_tell": 1}, "mean_difference": -83.9, "mean_absolute_difference_as_percent_of_the_mean_size": 41.6, "mean_absolute_difference_in_changes_between_members_as_percent_of_their_mean_size": 25.3}, "LDA against r²SCAN+rVV10": {"on_each_member's_sign": {"agree": 6, "disagree": 0}, "on_each_pair's_order": {"agree": 14, "disagree": 0, "too_close_to_tell": 1}, "mean_difference": -102.0, "mean_absolute_difference_as_percent_of_the_mean_size": 50.5, "mean_absolute_difference_in_changes_between_members_as_percent_of_their_mean_size": 25.5}, "HSE06 against r²SCAN+rVV10": {"on_each_member's_sign": {"agree": 6, "disagree": 0}, "on_each_pair's_order": {"agree": 12, "disagree": 1, "too_close_to_tell": 2}, "mean_difference": 6.17, "mean_absolute_difference_as_percent_of_the_mean_size": 3.4, "mean_absolute_difference_in_changes_between_members_as_percent_of_their_mean_size": 40.2}}}, {"quantity": "the wurtzite phase's gap, in eV", "methods_and_checks": ["DFT, from structures that the learned potential PET-MAD proposed. Each semilocal functional has its own relaxations, and any other method is a single point on those of r²SCAN+rVV10. The gap counts a defect's level. The nearest checks against measurements follow. The HSE06 gap, against AlScN, AlBN, AlYN and ZnMgO films: 12% off on 13 values (mark 10%); the changes are 39% off; 7 of 8 go the right way. This missed our marks."], "members": [{"member": "n = 0 (Al40Sc8N48)", "r²SCAN+rVV10": 4.26, "r²SCAN": 4.28, "PBEsol": 3.74, "LDA": 3.73, "HSE06": 5.16}, {"member": "n = 1 (Al39Sc8LuN48)", "r²SCAN+rVV10": 4.24, "r²SCAN": 4.26, "PBEsol": 3.73, "LDA": 3.73, "HSE06": 5.11}, {"member": "n = 2 (Al38Sc8Lu2N48)", "r²SCAN+rVV10": 4.18, "r²SCAN": 4.2, "PBEsol": 3.68, "LDA": 3.68, "HSE06": 5.06}, {"member": "n = 4 (Al36Sc8Lu4N48)", "r²SCAN+rVV10": 4.02, "r²SCAN": 4.05, "PBEsol": 3.53, "LDA": 3.52, "HSE06": 4.88}, {"member": "n = 6 (Al34Sc8Lu6N48)", "r²SCAN+rVV10": 3.88, "r²SCAN": 3.91, "PBEsol": 3.36, "LDA": 3.39, "HSE06": 4.7}, {"member": "n = 8 (Al32Sc8Lu8N48)", "r²SCAN+rVV10": 3.75, "r²SCAN": 3.78, "PBEsol": 3.24, "LDA": 3.31, "HSE06": 4.55}], "agreement": {"margin": 0.03, "all methods": {"on_each_member's_sign": {"agree": 6, "disagree": 0}, "on_each_pair's_order": {"agree": 14, "disagree": 0, "too_close_to_tell": 1}}, "r²SCAN against r²SCAN+rVV10": {"on_each_member's_sign": {"agree": 6, "disagree": 0}, "on_each_pair's_order": {"agree": 14, "disagree": 0, "too_close_to_tell": 1}, "mean_difference": 0.025, "mean_absolute_difference_as_percent_of_the_mean_size": 0.6, "mean_absolute_difference_in_changes_between_members_as_percent_of_their_mean_size": 2.4}, "PBEsol against r²SCAN+rVV10": {"on_each_member's_sign": {"agree": 6, "disagree": 0}, "on_each_pair's_order": {"agree": 14, "disagree": 0, "too_close_to_tell": 1}, "mean_difference": -0.508, "mean_absolute_difference_as_percent_of_the_mean_size": 12.5, "mean_absolute_difference_in_changes_between_members_as_percent_of_their_mean_size": 5.5}, "LDA against r²SCAN+rVV10": {"on_each_member's_sign": {"agree": 6, "disagree": 0}, "on_each_pair's_order": {"agree": 14, "disagree": 0, "too_close_to_tell": 1}, "mean_difference": -0.495, "mean_absolute_difference_as_percent_of_the_mean_size": 12.2, "mean_absolute_difference_in_changes_between_members_as_percent_of_their_mean_size": 13.5}, "HSE06 against r²SCAN+rVV10": {"on_each_member's_sign": {"agree": 6, "disagree": 0}, "on_each_pair's_order": {"agree": 14, "disagree": 0, "too_close_to_tell": 1}, "mean_difference": 0.855, "mean_absolute_difference_as_percent_of_the_mean_size": 21.1, "mean_absolute_difference_in_changes_between_members_as_percent_of_their_mean_size": 18.2}}}, {"quantity": "the barrier to uniform reversal by the layered hexagonal structure, in meV per formula unit", "methods_and_checks": ["DFT, from structures that the learned potential PET-MAD proposed. Each semilocal functional has its own relaxations, and any other method is a single point on those of r²SCAN+rVV10. A barrier is its top over the starting state, so it leaves out the larger climb from any lower structure on the way. Barriers have no measured values. The nearest checks against measurements follow, for r²SCAN+rVV10. The steepest slope of a uniform reversal's energy against its polarisation, in stress-free cells, against alloy films' coercive fields: 4.0 times as large on 9 values (mark 50%). This missed our marks. In clamped AlScN it's 6 times. Films switch by nuclei and moving walls. That slope's relative changes, against those of coercive fields: the changes are 39% off; 12 of 14 go the right way. This met our marks."], "members": [{"member": "n = 0 (Al40Sc8N48)", "r²SCAN+rVV10": 149.4, "r²SCAN": 158.7, "PBEsol": 116.0, "LDA": 111.7, "HSE06": 146.9}, {"member": "n = 1 (Al39Sc8LuN48)", "r²SCAN+rVV10": 148.2, "r²SCAN": 157.6, "PBEsol": 114.4, "LDA": 109.9, "HSE06": 146.0}, {"member": "n = 2 (Al38Sc8Lu2N48)", "r²SCAN+rVV10": 151.6, "r²SCAN": 161.5, "PBEsol": 115.4, "LDA": 110.7, "HSE06": 149.5}, {"member": "n = 4 (Al36Sc8Lu4N48)", "r²SCAN+rVV10": 139.3, "r²SCAN": 149.3, "PBEsol": 104.2, "LDA": 99.3, "HSE06": 138.8}, {"member": "n = 6 (Al34Sc8Lu6N48)", "r²SCAN+rVV10": 125.4, "r²SCAN": 135.3, "PBEsol": 91.1, "LDA": 85.8, "HSE06": 125.8}, {"member": "n = 8 (Al32Sc8Lu8N48)", "r²SCAN+rVV10": 126.2, "r²SCAN": 136.5, "PBEsol": 90.1, "LDA": 84.4, "HSE06": 126.6}], "agreement": {"margin": 2.0, "all methods": {"on_each_member's_sign": {"agree": 6, "disagree": 0}, "on_each_pair's_order": {"agree": 11, "disagree": 0, "too_close_to_tell": 4}}, "r²SCAN against r²SCAN+rVV10": {"on_each_member's_sign": {"agree": 6, "disagree": 0}, "on_each_pair's_order": {"agree": 13, "disagree": 0, "too_close_to_tell": 2}, "mean_difference": 9.8, "mean_absolute_difference_as_percent_of_the_mean_size": 7.0, "mean_absolute_difference_in_changes_between_members_as_percent_of_their_mean_size": 3.2}, "PBEsol against r²SCAN+rVV10": {"on_each_member's_sign": {"agree": 6, "disagree": 0}, "on_each_pair's_order": {"agree": 11, "disagree": 0, "too_close_to_tell": 4}, "mean_difference": -34.8, "mean_absolute_difference_as_percent_of_the_mean_size": 24.9, "mean_absolute_difference_in_changes_between_members_as_percent_of_their_mean_size": 10.4}, "LDA against r²SCAN+rVV10": {"on_each_member's_sign": {"agree": 6, "disagree": 0}, "on_each_pair's_order": {"agree": 11, "disagree": 0, "too_close_to_tell": 4}, "mean_difference": -39.7, "mean_absolute_difference_as_percent_of_the_mean_size": 28.4, "mean_absolute_difference_in_changes_between_members_as_percent_of_their_mean_size": 13.7}, "HSE06 against r²SCAN+rVV10": {"on_each_member's_sign": {"agree": 6, "disagree": 0}, "on_each_pair's_order": {"agree": 13, "disagree": 0, "too_close_to_tell": 2}, "mean_difference": -1.08, "mean_absolute_difference_as_percent_of_the_mean_size": 1.0, "mean_absolute_difference_in_changes_between_members_as_percent_of_their_mean_size": 11.4}}}, {"quantity": "the barrier on the lowest free path found, in meV per formula unit", "methods_and_checks": ["DFT, from structures that the learned potential PET-MAD proposed. Each semilocal functional has its own relaxations, and any other method is a single point on those of r²SCAN+rVV10. A barrier is its top over the starting state, so it leaves out the larger climb from any lower structure on the way. On a free path the rows of atoms needn't reverse in step, so its barrier depends on the cell's size. The main method is r²SCAN+rVV10. The other methods have only the saddle that is highest in the main one. Barriers have no measured values. The nearest checks against measurements follow, for r²SCAN+rVV10. The steepest slope of a uniform reversal's energy against its polarisation, in stress-free cells, against alloy films' coercive fields: 4.0 times as large on 9 values (mark 50%). This missed our marks. In clamped AlScN it's 6 times. Films switch by nuclei and moving walls. That slope's relative changes, against those of coercive fields: the changes are 39% off; 12 of 14 go the right way. This met our marks."], "members": [{"member": "n = 0 (Al40Sc8N48)", "r²SCAN+rVV10": 76.8, "r²SCAN": 74.0, "PBEsol": 73.8, "LDA": 76.4, "HSE06": 73.7}, {"member": "n = 1 (Al39Sc8LuN48)", "r²SCAN+rVV10": 78.8, "r²SCAN": 75.9, "PBEsol": 75.0, "LDA": 77.8, "HSE06": 75.0}, {"member": "n = 2 (Al38Sc8Lu2N48)", "r²SCAN+rVV10": 74.4, "r²SCAN": 71.7, "PBEsol": 71.6, "LDA": 74.2, "HSE06": 70.8}, {"member": "n = 4 (Al36Sc8Lu4N48)", "r²SCAN+rVV10": 66.5, "r²SCAN": 64.1, "PBEsol": 64.0, "LDA": 66.4, "HSE06": 62.2}, {"member": "n = 6 (Al34Sc8Lu6N48)", "r²SCAN+rVV10": 58.0, "r²SCAN": 54.9, "PBEsol": 56.3, "LDA": 59.0, "HSE06": 52.2}, {"member": "n = 8 (Al32Sc8Lu8N48)", "r²SCAN+rVV10": 59.8, "r²SCAN": 56.6, "PBEsol": 57.5, "LDA": 60.3, "HSE06": 53.2}], "agreement": {"margin": 2.0, "all methods": {"on_each_member's_sign": {"agree": 6, "disagree": 0}, "on_each_pair's_order": {"agree": 13, "disagree": 0, "too_close_to_tell": 2}}, "r²SCAN against r²SCAN+rVV10": {"on_each_member's_sign": {"agree": 6, "disagree": 0}, "on_each_pair's_order": {"agree": 13, "disagree": 0, "too_close_to_tell": 2}, "mean_difference": -2.85, "mean_absolute_difference_as_percent_of_the_mean_size": 4.1, "mean_absolute_difference_in_changes_between_members_as_percent_of_their_mean_size": 3.3}, "PBEsol against r²SCAN+rVV10": {"on_each_member's_sign": {"agree": 6, "disagree": 0}, "on_each_pair's_order": {"agree": 13, "disagree": 0, "too_close_to_tell": 2}, "mean_difference": -2.68, "mean_absolute_difference_as_percent_of_the_mean_size": 3.9, "mean_absolute_difference_in_changes_between_members_as_percent_of_their_mean_size": 7.9}, "LDA against r²SCAN+rVV10": {"on_each_member's_sign": {"agree": 6, "disagree": 0}, "on_each_pair's_order": {"agree": 13, "disagree": 0, "too_close_to_tell": 2}, "mean_difference": -0.0333, "mean_absolute_difference_as_percent_of_the_mean_size": 0.8, "mean_absolute_difference_in_changes_between_members_as_percent_of_their_mean_size": 7.9}, "HSE06 against r²SCAN+rVV10": {"on_each_member's_sign": {"agree": 6, "disagree": 0}, "on_each_pair's_order": {"agree": 13, "disagree": 0, "too_close_to_tell": 2}, "mean_difference": -4.53, "mean_absolute_difference_as_percent_of_the_mean_size": 6.6, "mean_absolute_difference_in_changes_between_members_as_percent_of_their_mean_size": 15.1}}}, {"quantity": "the polarisation that reverses by the layered hexagonal structure, in μC/cm²", "methods_and_checks": ["DFT, from structures that the learned potential PET-MAD proposed. Each semilocal functional has its own relaxations, and any other method is a single point on those of r²SCAN+rVV10. The nearest checks against measurements follow, for r²SCAN+rVV10. The polarisation, against the remanent one of AlScN, AlBN, AlYN, AlGdN, GaScN and ZnMgO films: 7% off on 15 values (mark 10%); the changes are 37% off; 6 of 6 go the right way. This met our marks."], "members": [{"member": "n = 0 (Al40Sc8N48)", "r²SCAN+rVV10": 123.4, "r²SCAN": 123.5, "PBEsol": 122.3, "LDA": 123.8}, {"member": "n = 1 (Al39Sc8LuN48)", "r²SCAN+rVV10": 122.8, "r²SCAN": 122.8, "PBEsol": 121.6, "LDA": 123.1}, {"member": "n = 2 (Al38Sc8Lu2N48)", "r²SCAN+rVV10": 120.9, "r²SCAN": 121.0, "PBEsol": 119.7, "LDA": 121.1}, {"member": "n = 4 (Al36Sc8Lu4N48)", "r²SCAN+rVV10": 116.0, "r²SCAN": 116.2, "PBEsol": 114.7, "LDA": 115.9}, {"member": "n = 6 (Al34Sc8Lu6N48)", "r²SCAN+rVV10": 112.0, "r²SCAN": 112.4, "PBEsol": 110.6, "LDA": 111.6}, {"member": "n = 8 (Al32Sc8Lu8N48)", "r²SCAN+rVV10": 109.6, "r²SCAN": 109.9, "PBEsol": 108.2, "LDA": 109.1}], "agreement": {"margin": 0.3, "all methods": {"on_each_member's_sign": {"agree": 6, "disagree": 0}, "on_each_pair's_order": {"agree": 15, "disagree": 0}}, "r²SCAN against r²SCAN+rVV10": {"on_each_member's_sign": {"agree": 6, "disagree": 0}, "on_each_pair's_order": {"agree": 15, "disagree": 0}, "mean_difference": 0.183, "mean_absolute_difference_as_percent_of_the_mean_size": 0.2, "mean_absolute_difference_in_changes_between_members_as_percent_of_their_mean_size": 2.5}, "PBEsol against r²SCAN+rVV10": {"on_each_member's_sign": {"agree": 6, "disagree": 0}, "on_each_pair's_order": {"agree": 15, "disagree": 0}, "mean_difference": -1.27, "mean_absolute_difference_as_percent_of_the_mean_size": 1.1, "mean_absolute_difference_in_changes_between_members_as_percent_of_their_mean_size": 2.1}, "LDA against r²SCAN+rVV10": {"on_each_member's_sign": {"agree": 6, "disagree": 0}, "on_each_pair's_order": {"agree": 15, "disagree": 0}, "mean_difference": -0.0167, "mean_absolute_difference_as_percent_of_the_mean_size": 0.3, "mean_absolute_difference_in_changes_between_members_as_percent_of_their_mean_size": 6.5}}}]}